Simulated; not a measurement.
{"property": "core-level binding energies and their shifts (XPS)", "surface": "bare Si(100), with buckled dimers (p(2×2))", "species": "AlHMe2 (hydridodimethylaluminium), after a reaction on the surface. It is split into CH4Al (bonded to the surface's Si) and CH3 (bonded to the surface's Si). Within the adsorbate 1 Al–C bond opened.", "structure_from": "r²SCAN+rVV10 in our DFT code relaxed it, after a search with a learned potential. That search was for the whole adsorbate and met this product on the way, so other products may lie lower, and the barrier to it wasn't calculated. In that functional it lies at -3.10 eV from the clean slab and the free adsorbate.", "series": ["Core levels of the products of the adsorption of compounds of Al on bare Si(100), with buckled dimers (p(2×2)), changing the ligands", "Core levels of the products of the adsorption of AlHMe2 on Si(100), changing how the surface is ended"], "slab": "The slab was cut from the bulk crystal, with 7 atomic layers and an H-capped back. The lowest 2 layers and their H are held. Here its cell has 56 Si, 23 H, Al and 2 C in all, on 1.18 nm², which makes 0.85 of the added species per nm². The p(2×2) buckling stands in for the real face's closely related c(4×2).", "definition": "A binding energy is the energy that takes one electron out of that atom's core shell, with the other electrons relaxed and the nuclei held, as in the main line of an X-ray photoelectron spectrum (XPS). It counts from the clean face's vacuum level, with the substrate's own lines held where they are on the clean face, as spectra are aligned in practice. A measured spectrum counts from the sample's Fermi level, and so lies several eV lower, so it's the distances between the lines here, the substrate's included, that compare with one. A shift is this line less the other, so that a positive one is a higher binding energy. Its initial-state part is the change in the depth of the shell's Kohn–Sham level without a hole, and its final-state part is the rest, which is negative where the hole is better screened. Satellites, multiplets and vibrations are left out.", "method": "Plane-wave PAW DFT in VASP 6.6.1, in r²SCAN, HSE06 and PBEsol, all on that one structure, with a cutoff of 450 eV, real-space projectors, Gaussian smearing of 0.05 eV, a shifted 2×2 mesh, and the Coulomb kernel cut off across the vacuum. The PAW files are Si_GW, H, Al_GW and C. Each energy is the difference of two self-consistent total energies, with and without the hole (ΔSCF). The hole is spherical and has no spin, and the rest of the core is frozen. The runs have no spin. The electron leaves the slab. Our own classical correction turns the thin slab, with a hole in every cell, into a thick solid with one hole. It treats the hole as a charge in a layered dielectric (after Komsa and Pasquarello, Phys. Rev. Lett. 110, 095505, 2013), whose permittivity is the slab's own answer to a field in r²SCAN. With a hole the bands' fillings are held, with few or no empty bands, so VASP's warnings of too few bands and of their order are expected. The energy is minimised until a step gains under 3 meV, or for at most 16 steps (twice, if those still gain over 30), in PBEsol from the ground state's orbitals, and then in each other functional from the last one's. That aims at the state which grows out of the ground state, though where the hole pulls an empty level down, electrons can drift into it. HSE06 took one point of that mesh, plus r²SCAN's change from there to the whole mesh. Charges are Bader's, from critic2, and count the hole's own. They're only a rough guide to a shift, since a hole makes its atom's basin swell, and the border between two atoms of one element moves easily. So a species' gain of Bader electrons overstates what the hole draws from the slab, most of all where its atom is bonded to the surface. A bond here is a distance within about 0.4 Å of the sum of two covalent radii. For H that is 0.3 Å, but one of the species' that bridges to the surface stays bonded until it's about a fifth further off than in the free molecule.", "scale": "The calculation gives only differences, so each functional is made to match one measured line of each element, which no shift depends on: Al 2p3/2 at 72.7 eV from the Fermi level in aluminium (as given by Preobrajenski et al., 2021), with HSE06 made to match r²SCAN on AlCl3 gas instead; C 1s at 290.84 eV in CH4 gas (as given by Wang and Chong, 2025); Si 2p3/2 at 107.1 eV in SiH4 gas (our estimate from the 107.3 eV that Ozaki et al., 2016 give for Si 2p, which we take for the doublet's centre). ", "known_errors": "Our lab check was on bare and ended faces of Si, Ge, diamond and SiC, small organic molecules on Si and Ge, and bare III–V faces. r²SCAN missed 31 measured shifts between two lines of one element in one sample by 0.12 eV on average, or 25% of their mean size (HSE06 by 0.12 eV and PBEsol by 0.14 eV), and by 0.6 at most, and had the right sign in 24 of the 25 of 0.2 eV or more. It missed 6 distances between lines of unlike elements by 0.17 eV on average, or 0.06% (HSE06 by 0.16 eV and PBEsol by 0.24 eV), and by 0.3 at most. In a change of those from one species or surface to another it missed by 0.23 eV, or 25% of the changes' mean size. That met our own marks. It had no case like this one, with such a species on this sort of substrate, so these values' errors may be larger. The scale of Al is set in a metallic crystal, and carries over to other materials less well. On such scales r²SCAN's binding energies of gases were off from measurements by -0.1 to +0.1 eV for Sn, -1.2 to -0.3 eV for Ti, -1.1 to -0.3 eV for Cr, +0.3 to +0.4 eV for Fe and +0.2 to +0.9 eV for Co (at most 0.3%), and no other element was tested. A distance between such a line and another element's has that error too, and shifts between like compounds should be surer. On the molecules by which we chose the PAW files, r²SCAN's shifts differed on average from those of all-electron PySCF, whose whole core relaxes, by 0.15 eV for Al (6%; 6 molecules; 0.09 eV in the final-state part alone), 0.05 eV for C (1%; 10 molecules; 0.03 eV in the final-state part alone) and 0.18 eV for Si (7%; 6 molecules; 0.11 eV in the final-state part alone). In tests on a few insulators and semiconductors, a line moved by 0.03 eV on average and 0.16 at most with the holes twice as far apart, at the same coverage (21 holes, in PBEsol); by 0.03 eV on average and 0.10 at most with a thicker slab (9 holes, in PBEsol); by 0.01 eV on average and 0.08 at most with a finer k-mesh (15 holes, in PBEsol); by 0.03 eV on average and 0.13 at most with a cutoff of 600 eV and exact projectors (9 holes, in r²SCAN). No shift of a surface species from a free molecule was checked against measurements, and such a one also has the error of the face's vacuum level. The lines are for this coverage, and include the field of the species in the other cells. In three PBEsol tests outside metals, a quarter of the coverage moved a line by 0.14 to 0.37 eV, or 14 to 27% of the species' change to the vacuum level. A line also depends on its structure: bonds 0.02 Å shorter moved one molecule's Hf 4f by 0.22 eV.", "substrate": {"about": "Its own lines are of a hole on one atom near the clean slab's middle, which is only 4 Å under its outermost atoms, moved by their initial-state shifts to the mean of that element's atoms there.", "binding_energy_eV": {"Si 2p3/2": {"r²SCAN": 104.24, "HSE06": 104.29, "PBEsol": 104.34}}, "standard_deviation_of_those_atoms'_levels_in_r²SCAN_eV": {"Si": 0.17}, "electronic_permittivity_in_the_slab's_middle_in_r²SCAN": 12.4, "change_of_the_vacuum_level_from_the_clean_face's_in_r²SCAN_eV": -0.55}, "lines": [{"line": "Al 2p3/2", "atom": "Al1", "which_is": "Al in CH4Al, bonded to H and C, and to 3 Si of the surface", "atoms_like_it_with_itself": 1, "bond_lengths_ang": {"H": [1.92], "C": [1.94], "surface Si": [2.59, 2.61, 2.69]}, "height_over_the_clean_face's_outermost_heavy_atom_ang": 1.4, "binding_energy_eV": {"r²SCAN": 78.52, "HSE06": 78.55, "PBEsol": 78.4}, "shifts": [{"from": "free AlHMe2's Al bonded to H and 2 C", "eV": {"r²SCAN": -1.28, "HSE06": -1.21, "PBEsol": -1.38}, "initial-state_part_in_r²SCAN_eV": 1.98, "final-state_part_in_r²SCAN_eV": -3.26}], "in_r²SCAN": {"bader_charge_without_and_with_the_hole_e": [1.96, 1.0], "species'_gain_of_bader_electrons_with_the_hole": 1.57, "correction_for_the_hole's_images_already_included_eV": 2.53}}, {"line": "C 1s", "atom": "C2", "which_is": "C in CH3, bonded to 3 H, and to Si of the surface", "atoms_like_it_with_itself": 1, "bond_lengths_ang": {"H": [1.09, 1.09, 1.09], "surface Si": [1.89]}, "height_over_the_clean_face's_outermost_heavy_atom_ang": 1.4, "binding_energy_eV": {"r²SCAN": 288.88, "HSE06": 288.87, "PBEsol": 288.86}, "shifts": [{"from": "free AlHMe2's C bonded to 3 H and Al", "eV": {"r²SCAN": -0.78, "HSE06": -0.81, "PBEsol": -0.89}, "initial-state_part_in_r²SCAN_eV": 1.36, "final-state_part_in_r²SCAN_eV": -2.14}], "in_r²SCAN": {"bader_charge_without_and_with_the_hole_e": [-0.73, -1.38], "species'_gain_of_bader_electrons_with_the_hole": 0.29, "correction_for_the_hole's_images_already_included_eV": 2.62}}, {"line": "C 1s", "atom": "C3", "which_is": "C in CH4Al, bonded to 3 H and Al", "atoms_like_it_with_itself": 1, "bond_lengths_ang": {"H": [1.09, 1.09, 1.09], "Al": [1.94]}, "height_over_the_clean_face's_outermost_heavy_atom_ang": 3.4, "binding_energy_eV": {"r²SCAN": 288.75, "HSE06": 288.76, "PBEsol": 288.78}, "shifts": [{"from": "free AlHMe2's C bonded to 3 H and Al", "eV": {"r²SCAN": -0.91, "HSE06": -0.92, "PBEsol": -0.97}, "initial-state_part_in_r²SCAN_eV": 0.97, "final-state_part_in_r²SCAN_eV": -1.88}], "in_r²SCAN": {"bader_charge_without_and_with_the_hole_e": [-0.68, -1.4], "species'_gain_of_bader_electrons_with_the_hole": 0.47, "correction_for_the_hole's_images_already_included_eV": 3.07}}, {"line": "Si 2p3/2", "atom": "Si4", "which_is": "surface Si bonded to H and 3 Si, and to Al of the species", "atoms_like_it_with_itself": 1, "bond_lengths_ang": {"H": [1.58], "Si": [2.32, 2.34, 2.41], "species Al": [2.69]}, "height_over_the_clean_face's_outermost_heavy_atom_ang": -0.6, "binding_energy_eV": {"r²SCAN": 104.59, "HSE06": 104.64, "PBEsol": 104.62}, "shifts": [{"from": "the substrate's own line", "eV": {"r²SCAN": 0.34, "HSE06": 0.34, "PBEsol": 0.28}, "initial-state_part_in_r²SCAN_eV": 0.21, "final-state_part_in_r²SCAN_eV": 0.13}], "in_r²SCAN": {"bader_charge_without_and_with_the_hole_e": [0.06, -0.83], "correction_for_the_hole's_images_already_included_eV": 2.38}}, {"line": "Si 2p3/2", "atom": "Si5", "which_is": "surface Si bonded to 3 Si, and to C of the species", "atoms_like_it_with_itself": 1, "bond_lengths_ang": {"Si": [2.33, 2.34, 2.41], "species C": [1.89]}, "height_over_the_clean_face's_outermost_heavy_atom_ang": -0.3, "binding_energy_eV": {"r²SCAN": 104.16, "HSE06": 104.19, "PBEsol": 104.25}, "shifts": [{"from": "the substrate's own line", "eV": {"r²SCAN": -0.08, "HSE06": -0.1, "PBEsol": -0.09}, "initial-state_part_in_r²SCAN_eV": -0.28, "final-state_part_in_r²SCAN_eV": 0.2}], "in_r²SCAN": {"bader_charge_without_and_with_the_hole_e": [0.66, -0.7], "correction_for_the_hole's_images_already_included_eV": 2.38}}, {"line": "Si 2p3/2", "atom": "Si6", "which_is": "surface Si bonded to 3 Si, and to Al of the species", "atoms_like_it_with_itself": 2, "bond_lengths_ang": {"Si": [2.36, 2.41, 2.42], "species Al": [2.61]}, "height_over_the_clean_face's_outermost_heavy_atom_ang": -0.1, "binding_energy_eV": {"r²SCAN": 104.0, "HSE06": 104.08, "PBEsol": 104.13}, "shifts": [{"from": "the substrate's own line", "eV": {"r²SCAN": -0.24, "HSE06": -0.22, "PBEsol": -0.21}, "initial-state_part_in_r²SCAN_eV": -0.16, "final-state_part_in_r²SCAN_eV": -0.08}], "in_r²SCAN": {"bader_charge_without_and_with_the_hole_e": [-0.28, -1.36], "range_of_the_like_atoms'_initial-state_shifts_from_this_one_eV": [0.0, 0.1], "correction_for_the_hole's_images_already_included_eV": 2.38}}], "agreement_of_the_functionals": {"shifts_whose_sign_they_agree_on": 5, "shifts_whose_sign_they_disagree_on": 0, "other_shifts_within_0.1_eV_of_zero_in_one_or_more": 1, "their_mean_span": "0.07 eV, or 12% of the shifts' mean size"}, "clean_face's_top_atoms'_binding_energies_in_r²SCAN_eV": ["Si bonded to 3 Si, 0.0 Å deep: 103.74", "Si bonded to 4 Si, 1.5 Å deep: 104.27", "Si bonded to 3 Si, 0.7 Å deep: 104.46"], "structure": {"about": "In Å, with z along the outward normal. The atoms with lines are numbered, and the rest of the species and the slab's nearest atoms follow.", "cell_ang": [[10.872, 0.0, 0.0], [0.0, 10.872, 0.0], [0.0, 0.0, 24.0]], "atoms": ["Al1 0.00 0.00 0.00", "C2 -0.30 3.45 -0.09", "C3 -0.07 -0.18 1.93", "Si4 -0.57 -1.67 -2.03", "Si5 0.30 2.90 -1.80", "Si6 -2.07 0.16 -1.58", "H 0.06 -1.83 -0.59", "H -0.13 0.81 2.40", "H 0.82 -0.67 2.32", "H -0.95 -0.75 2.24", "H 0.55 3.70 0.56", "H -0.91 4.35 -0.20", "H -0.92 2.70 0.42", "Si 1.18 -0.66 -3.16", "Si -1.37 1.86 -3.06", "Si 1.39 4.62 -2.93", "Si -1.63 -3.56 -2.92", "Si 1.78 1.01 -1.59", "Si -3.96 -0.78 -2.76", "Si -2.81 -2.13 -4.38", "Si -3.26 -4.48 -1.46", "Si -0.13 0.61 -4.58", "Si 2.61 3.24 -4.37"]}, "run_times": ["the ground state of a slab in VASP, in PBEsol and then r²SCAN, with its answer to a field (82 atoms): 655 s on 16 vCPUs (AMD EPYC).", "the ground state of a slab in VASP, in PBEsol and then r²SCAN and then HSE06 (82 atoms): 402 s on 16 vCPUs (AMD EPYC).", "a core hole of a slab in VASP, in PBEsol and then r²SCAN, 6 runs (82 atoms): 200 to 284 s each on 16 vCPUs (AMD EPYC, Intel Xeon).", "a core hole of a slab in VASP, in PBEsol and then r²SCAN and then HSE06, 6 runs (82 atoms): 294 to 497 s each on 16 vCPUs (AMD EPYC)."]}